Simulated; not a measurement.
{"formula": "LaCo2PaO6", "space_group": "R-3", "property": "relaxed structure and formation energy", "method": {"name": "r²SCAN+U (U = 2.3 eV on Co)", "program": "dft", "known_error": "On oxides and halides with a U in our tests, it missed measured formation enthalpies by 0.03 eV per atom and volumes by 1% on average."}, "notes": ["A learned potential took the relaxation's first steps, and DFT finished it. No distortion of lower symmetry was looked for, except any that an order of spins or orbitals brings, so the crystal may be unstable against one.", "The values with spin–orbit coupling rest on a further run, with no atom moved and the spins started along c. All the others leave it out. With Pa to Cm we haven't tested the coupling's effect on the formation energy against measurement, and it can differ much between functionals and between programs.", "The hull is built from a list of measured and predicted phases of these elements, in the same method. Most of those were relaxed by a learned potential and then loosely by DFT, which in a few left the potential's cell as it was.", "The energies of the metals with a U, and of O₂, F₂ and Cl₂, each have a shift that is fitted to measured formation enthalpies.", "Our list of phases has no other structure of this formula, so none was compared.", "Few compounds of Pa have been made, so a missing competing phase is likelier than usual.", "Protactinium has no stable isotope, so this crystal is radioactive.", "Its gap is called direct or indirect in the zone of the magnetic cell, which is twice as large as the crystal's primitive cell and folds its bands.", "In our tests on oxides, the gap in r²SCAN with a U missed measured ones by 0.5 eV on average, and was about as often too wide as too narrow.", "r²SCAN+U can choose the wrong magnetic order, or give one to a crystal that really has none."], "caution": "Some of these results are doubtful; see the notes after them.", "values": {"formation_energy_eV_per_atom": -2.789, "energy_above_hull_meV_per_atom": 156, "band_gap_eV": 2.95, "gap_is_direct": true, "least_direct_gap_eV": 2.95, "density_g_per_cm3": 6.51, "volume_Å3_per_atom": 14.89, "magnetic_order": "antiferromagnetic", "kind_of_order_is_decided_in_this_method": false, "net_moment_μB_per_formula_unit": 0.0, "formation_energy_with_spin_orbit_eV_per_atom": -2.8, "band_gap_with_spin_orbit_eV": 2.88, "dimensions_of_bonding": 3, "is_polar": false, "nearest_neighbours_Å": {"Co–O": 2.05, "Pa–O": 2.19, "La–O": 2.44}, "neighbours": {"La": "6 O at 2.44 Å [LaO₆ octahedron, angles 76 to 104°]", "Co": "6 O (3 at 2.05 and 3 at 2.26 Å) [CoO₆ octahedron, uneven bonds, angles 83 to 106°]", "Pa": "6 O at 2.19 Å [PaO₆ octahedron, angles 84 to 96°]", "O": "2 Co at 2.05 and 2.26 Å, 1 Pa at 2.19 Å and 1 La at 2.44 Å"}, "shortest_distances_of_other_pairs_Å": {"La–Co": 3.18, "Co–Pa": 3.19, "Co–Co": 3.24}, "lowest_mixture_of_other_formulas": [{"formula": "LaPaO4", "space_group": "R-3m", "share_of_atoms": 0.6, "formation_energy_eV_per_atom": -4.086, "structure_is_by_analogy": true}, {"formula": "CoO", "space_group": "P6_3mc", "share_of_atoms": 0.4, "formation_energy_eV_per_atom": -1.233, "structure_is_from": "the Materials Project"}], "energy_above_that_mixture_meV_per_atom": 156}, "structure": {"cell": {"a": 5.491, "c": 17.111}, "sites": [["La", "3a", 0, 0, 0], ["Co", "6c", 0, 0, 0.1859], ["Pa", "3b", 0, 0, 0.5], ["O", "18f", 0.0017, 0.316, 0.1007]], "relaxed_in": "r²SCAN+U (U = 2.3 eV on Co)", "before_relaxation": {"source": "a calculated one from the Alexandria database", "space_group": "R-3", "cell": {"a": 5.511, "c": 17.168}, "sites": [["La", "3a", 0, 0, 0], ["Co", "6c", 0, 0, 0.1857], ["Pa", "3b", 0, 0, 0.5], ["O", "18f", 0.0022, 0.3164, 0.1001]]}}, "notes_on_the_results": {"notes": ["Through its 6 O, La shares faces with 2 Co, and corners with 6 Co and 6 Pa. Through its 6 O, Co shares a face with 1 La, edges with 3 Co and 3 Pa, and corners with 3 La. Through its 6 O, Pa shares edges with 6 Co, and corners with 6 La.", "The formation energy is relative to double hcp La, Co's fitted energy, tetragonal Pa and O₂'s fitted energy.", "The CoO in the mixture lies 4 meV per atom below its usual form, which is in space group Fm-3m (COD 1533087).", "The magnetic order is undecided, since the lowest states are too close to rank with confidence.", "The gap depends on the order: in r²SCAN+U and on the same k-points, another state, with a net moment of 6.0 μB per formula unit, has a gap that is 0.14 eV narrower.", "Occupations of the d shells' natural orbitals, out of 1 for each spin, with U = 2.3 eV on Co: Co, majority 1.00 × 2, 0.99 × 3 and minority 0.99 × 2, 0.13 × 2, 0.05.", "The electrons with a U may settle in several states, and this is the lowest that a search found in this cell."]}, "run_times": {"relaxation_and_ground_state": ["The learned potential PET-OMat, first guess at the structure, which DFT may not use (10 atoms): 9 s on 4 vCPUs (AMD EPYC).", "r²SCAN+U single point, 12 runs: from 12 s (10 atoms, 50 k-points, spin-polarised, light settings) to 1.7 min (10 atoms, 245 k-points, spin-polarised) on 4 vCPUs (Intel Xeon), summing to 7.0 min.", "r²SCAN+U single point, 7 runs (spin-polarised): from 11 s (20 atoms, 32 k-points, light settings) to 53 s (40 atoms, 16 k-points, light settings) on 16 vCPUs (Intel Xeon), summing to 3.2 min.", "r²SCAN+U search for the lowest filling of the orbitals, 2 runs (spin-polarised, light settings): 15 s (20 atoms, 16 k-points) and 72 s (10 atoms, 25 k-points) on 4 vCPUs (Intel Xeon).", "r²SCAN+U relaxation (10 atoms, 81 k-points, spin-polarised, 7 steps): 46 s on 16 vCPUs (Intel Xeon).", "r²SCAN+U single point with band energies, 5 runs (20 atoms, 196 k-points, spin-polarised): from 29 s (bands at 20 k-points) to 65 s (bands at 62 k-points) on 16 vCPUs, summing to 4.3 min.", "r²SCAN+U single point with band energies (20 atoms, 25 k-points, bands at 10 k-points, spin-polarised): 69 s on 4 vCPUs (Intel Xeon).", "r²SCAN+U+SOC single point with band energies (20 atoms, 25 k-points, bands at 10 k-points): 1.9 min on 16 vCPUs (Intel Xeon).", "Together these used 3.4 vCPU-hours."]}}